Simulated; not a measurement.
{"formula": "TlAsF6", "space_group": "R-3", "property": "band gap", "method": {"name": "HSE06, without phonons or spin–orbit coupling, but for the values that name the coupling", "program": "dft"}, "notes": ["HSE06's band edges were sought on its k-mesh, at points where the ground state's bands lie at or near their edges, and where its own levels pointed to a narrower gap. So a place that symmetry doesn't fix is usually taken from those bands, and is only rough.", "The change that spin–orbit coupling makes to the gap is from HSE06 made self-consistent with it.", "In our tests on five halides of Tl or Pb, HSE06's gap with the coupling was 0.4 to 1.0 eV narrower than the measured one.", "Coordinates of k are in the reciprocal axes of the conventional cell."], "structure": {"cell": {"a": 7.471, "c": 7.524}, "sites": [["Tl", "3a", 0, 0, 0], ["As", "3b", 0, 0, 0.5], ["F", "18f", 0.0585, 0.2118, 0.635]], "relaxed_in": "r²SCAN", "starting_structure": "a calculated one from the Materials Project"}, "values": {"band_gap_eV": 6.25, "gap_type": "indirect", "valence_top_at": "near k = (0.72, −0.5, 0.49)", "conduction_bottom_at": "zone-boundary point k = (0.5, 0, 0.5)", "least_direct_gap_eV": 6.37, "least_direct_gap_at": "zone-boundary point k = (0.5, 0, 0.5)", "band_gap_with_spin_orbit_eV": 6.14, "least_direct_gap_with_spin_orbit_eV": 6.26}, "ground_state": {"method": "r²SCAN", "program": "dft", "energy_above_hull_meV_per_atom": 0, "band_gap_eV": 5.45, "band_gap_with_spin_orbit_eV": 5.34, "magnetic_order": "none"}, "notes_on_the_results": {"on_the_method": {"known_error": "In our tests on 19 halides to which it gave over 6 eV, HSE06 was 2 eV narrower than the measured gap on average."}}, "run_times": {"this_property": ["HSE06 single point with band energies, 2 runs (8 atoms, 54 k-points, bands at 3 k-points): 11 to 14 s each on 16 vCPUs (AMD EPYC).", "HSE06+SOC single point with band energies (8 atoms, 54 k-points, bands at 3 k-points): 66 s on 16 vCPUs (AMD EPYC).", "Together these used 24 vCPU-minutes."]}}